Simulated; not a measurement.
{"formula": "RbAl(NH2)4", "space_group": "P4/n", "property": "spin–orbit splittings at the band edges", "method": {"name": "r²SCAN with spin–orbit coupling", "program": "dft", "known_error": "In our tests on 11 semiconductors with no atom heavier than tellurium, r²SCAN's split-off energies were typically 5% under the measured ones (in Carrier and Wei, arXiv:cond-mat/0403409), while its gaps are usually too narrow, and its spin splittings have had only one test against measurement (Sakano et al., arXiv:1205.3005)."}, "notes": ["The bands, and so the gap, were made self-consistent with spin–orbit coupling, with no atom moved.", "The crystal has an inversion, which with time reversal keeps every level twofold, so no band's spins are split.", "The remaining notes are on the crystal's structure and ground state.", "The gap in r²SCAN+rVV10 is typically 20 to 30% too narrow, by our tests."], "structure": {"origin_choice": 2, "cell": {"a": 7.181, "c": 5.164}, "sites": [["Rb", "2c", 0.25, 0.25, 0.232], ["Al", "2a", 0.25, 0.75, 0], ["N", "8g", 0.0788, 0.6523, 0.2308], ["H", "8g", 0.0381, 0.4236, 0.8008], ["H", "8g", 0.0665, 0.7141, 0.4066]], "relaxed_in": "r²SCAN+rVV10", "starting_structure": "a measured one from the Crystallography Open Database"}, "values": {"r²SCAN_gap_without_the_coupling_eV": 3.9, "r²SCAN_gap_with_the_coupling_eV": 3.9, "valence_top_at": "Γ", "conduction_bottom_at": "Γ", "valence_spin_splitting_meV": 0, "valence_spin_splitting_coefficient_α_eV_Å": 0, "conduction_spin_splitting_meV": 0, "conduction_spin_splitting_coefficient_α_eV_Å": 0}, "ground_state": {"method": "r²SCAN+rVV10", "program": "dft", "energy_above_hull_meV_per_atom": 0, "magnetic_order": "none"}, "notes_on_the_results": {"notes": ["Without the coupling, neither edge is a threefold level that lies clear of the other bands, so no split-off energy is given.", "The remaining notes are on the crystal's structure and ground state.", "Its volume ends 10% smaller than in the measured structure from which it began. The calculation leaves out thermal and zero-point expansion."]}, "run_times": {"this_property": ["r²SCAN single point (28 atoms, 48 k-points): 7 s on 4 vCPUs (AMD EPYC).", "r²SCAN single point (28 atoms, 144 k-points): 6 s on 16 vCPUs (AMD EPYC).", "r²SCAN single point with band energies (28 atoms, 48 k-points, bands at 58 k-points): 8 s on 16 vCPUs (AMD EPYC).", "r²SCAN single point with band energies (28 atoms, 48 k-points, bands at 8 k-points): 8 s on 4 vCPUs (AMD EPYC).", "r²SCAN+SOC single point with band energies (28 atoms, 48 k-points, with a search for the band edges over many further k-points): 12 s on 16 vCPUs (AMD EPYC).", "Together these used 7.9 vCPU-minutes."]}}